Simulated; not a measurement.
{"reaction": "[MoO₃F(H₂O)₂]⁻ + H⁺ + e⁻ ⇌ [MoOF(OH)₃(H₂O)]⁻", "what": "Reduction of Mo(VI) with 1 × fluoride, at a net charge of −1, to Mo(V), with a proton for each electron", "ligand": {"name": "fluoride", "as_a_neutral_molecule": "HF", "SMILES_without_its_movable_protons,_and_with_its_donors_numbered": "[F-:1]"}, "about": "An equilibrium in water at 25 °C and infinite dilution, of the sort that decides what wet etches, cleans and polishes dissolve and keep in solution. A complex here has one central atom, and is given in its lowest form found, with whatever number of bound waters that has. Ions and ligands are crossed to fill series, so many of these species would really precipitate, polymerise or react further, or form too slowly to be seen, and none of that is considered.", "series": ["Reduction of M(VI) with 1 × fluoride, at a net charge of −1, to M(V), with a proton for each electron", "Reduction of Mo(VI) with 1 × L, at a net charge of −1, to Mo(V), with a proton for each electron", "Reduction of Mo(VI) with n × fluoride, at a net charge of −1, to Mo(V), with a proton for each electron", "Reduction of Mo(VI) with 1 × fluoride, at a net charge of q, to Mo(V), with a proton for each electron"], "method": {"solvent": "There are two models of the water, both inside a continuum. The fuller one gives each solute 12 explicit outer waters, beyond any that are bound to its centre. The other has no outer waters. The continuum has no hydrogen bonds, and hydrates small or highly charged ions too weakly, so without outer waters a reaction that neutralises charge is often too favourable by many powers of ten.", "structures": "The learned potential OrbMol-v2, with a cheap continuum and corrections from DFT, searched the number of bound waters, the donors, the protons' places, the shape and the conformation. The lowest forms were then relaxed in B3LYP-D4 by PySCF, in C-PCM water with SMD's radii, with def2-SVP on H to F, def2-TZVP on heavier atoms (less the main groups' f functions), and diffuse functions on N, chalcogens and halogens. They were ranked by their free energy in ωB97M-V, the main method, less 8 kJ/mol for each bound water, which is our estimate of its gain from outer waters. The lowest was given outer waters, as were any close second and any likely form with one or two more bound waters, which may last only among outer ones. The lowest of those was then taken, by that method and the potential's vibrations, or by DFT's own where those were in doubt. It's used in every method. The model with no outer waters uses the form from which that cluster was begun, which needn't be its own lowest. Except under its clusters, a species is described below as it is with no outer waters.", "outer_waters": "The learned potential searched about 250 arrangements of the outer waters on that form, and B3LYP-D4 relaxed the whole of the likeliest cluster in which the solute keeps its protons and ligands. Its vibrations are from one-sided differences of DFT's forces, less the potential's estimate of their anharmonic error. A solute X has the chemical potential of X(H₂O)₁₂, less that of (H₂O)₁₂ at a twelfth of the liquid's concentration. One minimum so stands for the liquid's many arrangements. Bound waters may come off as it relaxes, which leaves more than 12 outer ones, and those further ones are subtracted at water's own chemical potential. The solute's conformation isn't searched again among the waters, so it may keep an inner hydrogen bond that they would really open. A free ligand, or an ion with only water's ligands, usually has the mean of two or three independent searches. Any CCSD(T) value with outer waters is ωB97M-V's, plus what CCSD(T) changes in the reaction without them, in which each proton is for this counted as H₃O⁺ less H₂O. There is none if a species has another form among the waters.", "free_energies": "All methods share the terms for nuclear motion: a rigid rotor with B3LYP-D4's unscaled harmonic vibrations, from differences of its forces, with Grimme's free-rotor entropy for modes under about 100 cm⁻¹. Small imaginary wavenumbers, which waters' nearly free turns often give, count as real. The terms include the spin's multiplicity and the symmetry number, which for a complex and its clusters is that of its donors on the nearest ideal polyhedron, halved if it's chiral and its ligand isn't. A linear complex has the whole molecule's, if that is larger. Other forms, conformers and orbital degeneracy aren't counted. Solutes are at 1 mol/L, and water is the pure liquid.", "stand_ins": "So it searched again, with a closed-shell element standing in for the centre, for the forms and outer waters of [MoO₃F(H₂O)]⁻, and for the forms and outer waters of [MoOF(OH)₃(H₂O)]⁻. DFT relaxed both results with the real element, and the second was taken if it was clearly lower or a new form.", "energies": "Final energies are single points by PySCF, in the def2-TZVPD basis with density fitting, in SMD's continuum of water at 25 °C, with SMD18's radii for Br and I and at least 2 Å for each metal. Elements past Kr have def2's scalar-relativistic core potentials, and there is no other relativity, no spin–orbit coupling and no counterpoise correction. The second continuum is C-PCM, with 1.2 times the van der Waals radii (1.32 Å for H, and at least 2.4 Å for metals) and no surface tensions. The values in a vacuum are on the same structures. There most ions with two or more negative charges don't bind their last electrons, which only the basis holds in. Open shells are unrestricted. Several fillings of the centre's open shell were tried where its levels lie close.", "water": "With outer waters, a water molecule's chemical potential is the step from (H₂O)₁₂ to (H₂O)₁₃, by the means of about 16 searches of each. Without them, it's that of one molecule in the continuum, at 55.34 mol/L.", "electrons": "The electron is at the standard hydrogen electrode, with H₂ gas at 1 bar calculated in the same method.", "properties": "Charges, spins and Wiberg's bond orders are of ωB97M-V's orbitals in SMD, in intrinsic atomic orbitals that are built on the free atoms' Hartree–Fock orbitals. The frontier levels are that calculation's too, where the lowest empty one is often a diffuse state, and the dipole is about the centre of mass.", "tests": "Of 464 species that were searched again with twice the starts, 13 came out over 14 kJ/mol lower with outer waters, which is 2.5 powers of ten in a constant, and 13 as much higher. The largest fall was 25 kJ/mol. Of 925 searches of outer waters on ions that had several, 1 ended over 25 kJ/mol above their middle one, or the lower of two. Such a stray is left out, but wouldn't be noticed in a complex with a ligand, which nearly always has only one. In 189 reactions with no outer waters, ωB97M-V/def2-QZVPPD was 2.9 kJ/mol from the main method on average (4.2% of their free energies' mean size). In 189 reactions with no outer waters, ωB97M-V by Psi4 was 0.9 kJ/mol from the main method on average (1.3% of their free energies' mean size).", "runs": "The runs below include those on rival forms, whose warnings needn't apply to the forms that are used."}, "results": [{"model": "with 12 outer waters", "equation": "[MoO₃F(H₂O)₂]⁻ + H⁺ + e⁻ ⇌ [MoOF(OH)₃(H₂O)]⁻", "known_error": "Against 76 potentials that were measured, or follow from measured constants, ωB97M-V's values with 12 outer waters were 0.20 V off on average (34% of their mean size), with a mean error of +0.12. The other methods' average misses were: PBE0-D3(BJ) 0.19, r²SCAN-D4 0.31, CCSD(T) 0.08 (on 12). Between like-charged cases that differ only in the ion or the ligand, the 104 changes were off by 35% of their measured mean size, and 96% of the 83 of 0.2 V or more had the right sign. Within one oxidation state, the 46 changes were off by 14% of their measured mean size, and 100% of the 35 of 0.2 V or more had the right sign. The check of ωB97M-V, whose marks were 0.3 V, 50% and 85%, was passed. For the 6 with this case's charges, the mean error was +0.17, with a standard deviation of 0.39. Too few have this ion or this ligand to give an error for those.", "scatter": "Independent searches of one solute's outer waters scatter by about 6 kJ/mol, which here is a standard deviation of about 0.08 in the value.", "standard potential against the hydrogen electrode, in V": {"ωB97M-V": 0.26, "PBE0-D3(BJ)": 0.08, "r²SCAN-D4": -0.27}, "agreement": "The 3 methods differ in sign, and span 0.53, or 204% of ωB97M-V's value. They share the structures and the model of the water, whose errors aren't in that spread."}, {"model": "with no outer waters", "equation": "[MoO₃F(H₂O)]⁻ + H₂O + H⁺ + e⁻ ⇌ [MoOF(OH)₃(H₂O)]⁻", "known_error": "Against 76 potentials that were measured, or follow from measured constants, ωB97M-V's values with no outer waters were 0.47 V off on average (83% of their mean size), with a mean error of +0.43. The other methods' average misses were: PBE0-D3(BJ) 0.36, r²SCAN-D4 0.27, LC-ωPBE-D3(BJ) 0.44, CCSD(T) 0.29 (on 12). Between like-charged cases that differ only in the ion or the ligand, the 104 changes were off by 29% of their measured mean size, and 99% of the 83 of 0.2 V or more had the right sign. Within one oxidation state, the 46 changes were off by 18% of their measured mean size, and 100% of the 35 of 0.2 V or more had the right sign. The check of ωB97M-V, whose marks were 0.3 V, 50% and 85%, was missed. For the 6 with this case's charges, the mean error was +0.29, with a standard deviation of 0.45. Too few have this ion or this ligand to give an error for those.", "standard potential against the hydrogen electrode, in V": {"ωB97M-V": 0.1, "PBE0-D3(BJ)": -0.11, "r²SCAN-D4": -0.39, "LC-ωPBE-D3(BJ)": 0.16}, "agreement": "The 4 methods differ in sign, and span 0.55, or 550% of ωB97M-V's value. They share the structures and the model of the water, whose errors aren't in that spread.", "in_another_continuum": {"ωB97M-V in C-PCM": 0.16}}], "change_per_unit_of_pH_V": -0.059, "free_energy's_parts_kJ_per_mol, with H₂ as the reductant": {"ωB97M-V energy in a vacuum": -63.6, "ωB97M-V SMD solvation": 3.3, "B3LYP-D4 nuclear motion, with spin and symmetry": 50.3, "total with no outer waters": -10.0, "ωB97M-V change to the model with outer waters": -15.0, "total with 12 outer waters": -25.1}, "species": [{"species": "[MoO₃F(H₂O)]⁻", "spin": "singlet", "coordination_number": 5, "shape": "distorted trigonal bipyramidal", "opposite_each_other": ["H₂O and O"], "bonds_to_the_centre": [{"donor": "F", "B3LYP-D4_lengths_Å": [1.927], "ωB97M-V_bond_orders": [0.53]}, {"donor": "O", "B3LYP-D4_lengths_Å": [1.732, 1.735, 1.735], "ωB97M-V_bond_orders": [1.54, 1.5, 1.5]}, {"donor": "H₂O", "B3LYP-D4_lengths_Å": [2.574], "ωB97M-V_bond_orders": [0.11]}], "ωB97M-V_charges_e": {"Mo": 1.89, "F": -0.6, "O, on average": -0.79, "H₂O": 0.07}, "most_positive_proton": {"on": "O", "ωB97M-V_charge_e": 0.42, "B3LYP-D4_bond_length_Å": 0.97}, "ωB97M-V_levels_eV": {"highest filled": -10.288, "lowest empty": 0.784}, "ωB97M-V_dipole_D": 6.75, "ωB97M-V_SMD_solvation_energy_kJ_per_mol": -300.1, "B3LYP-D4_zero_point_energy_kJ_per_mol": 91.5, "symmetry_number": 1, "searched": {"relaxations by the learned potential": 396, "constitutions ranked by DFT": 21, "forms that DFT began to relax": 15}, "other_forms": [{"form": "[MoO₃F]⁻", "spin": "singlet", "shape": "tetrahedral", "donors": {"F": 1, "O": 3}, "free_energy_above_it_with_no_outer_waters_kJ_per_mol": {"ωB97M-V": -16.4, "PBE0-D3(BJ)": -19.4, "r²SCAN-D4": -12.5, "LC-ωPBE-D3(BJ)": -20.1}}, {"form": "[MoO₂F(OH)₂]⁻", "spin": "singlet", "shape": "square pyramidal", "donors": {"F": 1, "O": 2, "OH": 2}, "free_energy_above_it_with_no_outer_waters_kJ_per_mol": {"ωB97M-V": 5.9, "PBE0-D3(BJ)": 7.7, "r²SCAN-D4": 5.7, "LC-ωPBE-D3(BJ)": 4.5}}], "B3LYP-D4_harmonic_wavenumbers_cm⁻¹": "104 114 136 186 208 257 302 331 342 407 487 567 857 858 954 1584 3763 3840", "B3LYP-D4_atoms_Å": "Mo 0.000 0.000 0.000; F -1.586 -0.914 0.602; O -0.210 -0.201 -1.708; O 0.062 1.715 0.257; O -0.054 -0.006 2.574; O 1.537 -0.720 0.361; H 0.646 0.566 2.926; H -0.877 0.376 2.920", "forms_compared_with_outer_waters": {"about": "Each is from its own search, and as DFT left it. Their free energies are by ωB97M-V and the learned potential's vibrations, and are unsure by about 10 kJ/mol. ", "forms": [{"form": "[MoO₃F(H₂O)₂]⁻", "spin": "singlet", "shape": "octahedral", "donors": {"F": 1, "O": 3, "H₂O": 2}, "free_energy_kJ_per_mol": 0}, {"form": "[MoO₃F(H₂O)]⁻", "spin": "singlet", "shape": "trigonal bipyramidal", "donors": {"F": 1, "O": 3, "H₂O": 1}, "free_energy_kJ_per_mol": 18}]}, "its_clusters_with_outer_waters": [{"its_form_in_this_cluster": {"form": "[MoO₃F(H₂O)₂]⁻", "spin": "singlet", "shape": "octahedral", "donors": {"F": 1, "O": 3, "H₂O": 2}}, "hydrogen_bonds_given_to_the_outer_waters": 4, "hydrogen_bonds_taken_from_them": 7, "ωB97M-V_charge_on_them_e": -0.13, "B3LYP-D4_bonds_to_the_centre_Å": {"F": [2.083], "O": [1.734, 1.748, 1.752], "H₂O": [2.301, 2.311]}, "ωB97M-V_chemical_potential_less_that_with_no_outer_waters_kJ_per_mol": 2.3}], "the_first_cluster's_B3LYP-D4_atoms_Å": "Mo 0.000 0.000 0.000; F -1.479 -1.394 0.456; O 0.143 -0.602 -1.620; O 0.713 1.598 -0.092; O -0.993 0.738 1.952; O 1.180 -0.900 0.923; H -0.893 1.697 2.160; H -0.791 0.245 2.786; O -1.934 1.061 -0.654; H -1.989 2.018 -0.400; H -2.769 0.641 -0.342; O -3.984 -0.516 0.302; H -3.164 -1.022 0.498; H -4.314 -0.228 1.167; O -0.450 -0.728 4.182; H -0.704 -1.588 3.749; H -1.056 -0.610 4.929; O -3.084 1.334 -3.944; H -3.235 1.344 -4.900; H -2.100 1.338 -3.845; O -0.619 3.421 2.418; H 0.365 3.307 2.429; H -0.863 3.804 3.273; O -1.069 -2.899 2.692; H -0.163 -3.233 2.498; H -1.298 -2.392 1.882; O -1.973 3.688 0.027; H -2.837 4.103 0.164; H -1.521 3.708 0.904; O 1.966 2.637 2.087; H 2.044 1.823 2.642; H 1.607 2.291 1.233; O 2.105 0.147 3.318; H 1.301 -0.068 3.833; H 1.902 -0.261 2.445; O 1.554 -3.428 1.888; H 2.201 -3.360 2.606; H 1.512 -2.521 1.501; O -0.347 1.363 -3.602; H -0.165 0.639 -2.965; H -0.203 2.183 -3.074; O 4.441 3.768 1.654; H 4.459 4.579 2.183; H 3.550 3.377 1.826; O 0.130 3.544 -1.896; H 0.477 2.879 -1.255; H -0.696 3.823 -1.456"}, {"species": "[MoOF(OH)₃(H₂O)]⁻", "spin": "doublet", "spins_tried": ["doublet"], "ωB97M-V_⟨S²⟩": 0.755, "coordination_number": 6, "shape": "distorted octahedral", "opposite_each_other": ["F and OH", "H₂O and O", "OH and OH"], "bonds_to_the_centre": [{"donor": "F", "B3LYP-D4_lengths_Å": [1.983], "ωB97M-V_bond_orders": [0.5]}, {"donor": "O", "B3LYP-D4_lengths_Å": [1.698], "ωB97M-V_bond_orders": [1.78]}, {"donor": "OH", "B3LYP-D4_lengths_Å": [1.971, 1.983, 1.985], "ωB97M-V_bond_orders": [0.67, 0.64, 0.64]}, {"donor": "H₂O", "B3LYP-D4_lengths_Å": [2.629], "ωB97M-V_bond_orders": [0.1]}], "ωB97M-V_charges_e": {"Mo": 1.82, "F": -0.65, "OH, on average": -0.53, "O": -0.65, "H₂O": 0.06}, "ωB97M-V_spin_on_the_centre": 0.97, "most_positive_proton": {"on": "O", "ωB97M-V_charge_e": 0.416, "B3LYP-D4_bond_length_Å": 0.97}, "ωB97M-V_levels_eV": {"highest filled": -8.327, "lowest empty": 0.73}, "ωB97M-V_dipole_D": 9.54, "ωB97M-V_SMD_solvation_energy_kJ_per_mol": -327.6, "B3LYP-D4_zero_point_energy_kJ_per_mol": 177.5, "symmetry_number": 1, "searched": {"relaxations by the learned potential": 264, "constitutions ranked by DFT": 12, "forms that DFT began to relax": 15}, "other_forms": [{"form": "[MoOF(OH)₃]⁻", "spin": "doublet", "shape": "square pyramidal", "donors": {"F": 1, "OH": 3, "O": 1}, "free_energy_above_it_with_no_outer_waters_kJ_per_mol": {"ωB97M-V": -15.4, "PBE0-D3(BJ)": -21.0, "r²SCAN-D4": -15.8, "LC-ωPBE-D3(BJ)": -18.9}}], "B3LYP-D4_harmonic_wavenumbers_cm⁻¹": "17i 101 129 138 151 216 222 236 249 265 283 298 315 343 353 419 482 526 531 583 721 753 899 949 1573 3763 3772 3772 3781 3843", "B3LYP-D4_atoms_Å": "Mo 0.000 0.000 0.000; F 1.880 0.521 0.352; O -1.680 -0.975 0.333; O -0.388 1.037 -1.287; O -0.450 1.033 1.632; O 0.780 -1.604 -0.870; O 0.744 -1.552 1.987; H -1.806 -1.798 -0.164; H -1.344 0.857 1.966; H 0.169 -2.325 -1.087; H 0.034 -1.649 2.640; H 0.876 -2.446 1.634", "forms_compared_with_outer_waters": {"about": "Each is from its own search, and as DFT left it. Their free energies are by ωB97M-V and B3LYP-D4's vibrations, since the learned potential's were in doubt here.", "forms": [{"form": "[MoOF(OH)₃(H₂O)]⁻", "spin": "doublet", "shape": "octahedral", "donors": {"F": 1, "OH": 3, "O": 1, "H₂O": 1}, "free_energy_kJ_per_mol": 0}, {"form": "[MoOF(OH)₃]⁻", "spin": "doublet", "shape": "trigonal bipyramidal", "donors": {"F": 1, "OH": 3, "O": 1}, "free_energy_kJ_per_mol": 9}]}, "its_clusters_with_outer_waters": [{"hydrogen_bonds_given_to_the_outer_waters": 5, "hydrogen_bonds_taken_from_them": 5, "ωB97M-V_charge_on_them_e": -0.13, "B3LYP-D4_bonds_to_the_centre_Å": {"F": [2.002], "O": [1.696], "OH": [1.982, 1.998, 2.003], "H₂O": [2.38]}, "ωB97M-V_chemical_potential_less_that_with_no_outer_waters_kJ_per_mol": -3.7}], "the_first_cluster's_B3LYP-D4_atoms_Å": "Mo 0.000 0.000 0.000; F 1.954 0.429 0.067; O -1.742 -0.846 0.509; O -0.477 1.004 -1.280; O -0.161 1.217 1.557; O 0.515 -1.660 -0.986; O 0.742 -1.433 1.749; H -1.812 -1.780 0.222; H -1.047 1.342 1.958; H -0.153 -2.370 -0.957; H 0.569 -1.232 2.693; H 0.706 -2.408 1.658; O 0.252 -0.893 4.438; H -0.688 -0.948 4.155; H 0.492 0.067 4.374; O -4.530 2.375 1.311; H -5.422 2.195 1.645; H -4.358 1.668 0.636; O 3.831 -1.103 1.394; H 3.152 -0.509 1.010; H 3.505 -1.313 2.296; O -2.261 -0.990 3.170; H -2.073 -0.995 2.191; H -2.971 -1.634 3.309; O -1.489 -3.588 -0.133; H -0.726 -3.970 0.360; H -1.802 -4.283 -0.731; O -3.880 0.450 -0.498; H -4.569 -0.220 -0.613; H -3.098 -0.043 -0.127; O 2.743 -3.068 -0.349; H 1.980 -2.508 -0.655; H 3.223 -2.477 0.274; O -1.123 3.229 4.850; H -1.411 3.014 5.750; H -1.727 2.716 4.256; O -2.529 1.737 3.068; H -3.292 1.981 2.490; H -2.601 0.769 3.228; O 0.829 -4.174 1.222; H 1.101 -4.845 1.866; H 1.631 -3.958 0.677; O 3.006 -1.749 4.054; H 2.054 -1.588 4.212; H 3.125 -2.696 4.224; O 1.038 1.675 3.939; H 0.713 1.544 3.010; H 0.368 2.275 4.337"}], "run_times": ["a search by a learned potential (OrbMol-v2, with a cheap continuum), with single points by B3LYP-D4 in C-PCM water in PySCF, 2 runs (3 to 14 atoms): 18 to 69 s each on 8 vCPUs (AMD EPYC, Intel Xeon).", "relaxation of the likeliest forms by B3LYP-D4 in C-PCM water, in PySCF, 5 runs (11 to 12 atoms): 114 to 426 s each on 8 vCPUs (AMD EPYC, Intel Xeon).", "a search by a learned potential (OrbMol-v2, with a cheap continuum), with single points and forces by B3LYP-D4 in C-PCM water in PySCF, 2 runs (12 to 14 atoms): 124 to 143 s each on 8 vCPUs (AMD EPYC).", "a search by a learned potential (OrbMol-v2, with a cheap continuum and a closed-shell stand-in for the centre), with single points and forces by B3LYP-D4 in C-PCM water in PySCF, 2 runs (12 to 14 atoms): 100 to 160 s each on 8 vCPUs (AMD EPYC, Intel Xeon).", "relaxation of the likeliest forms by B3LYP-D4 in C-PCM water, in PySCF (3 atoms): 17 s on 4 vCPUs (AMD EPYC).", "vibrations by B3LYP-D4 in C-PCM water, in PySCF, 6 runs (2 to 9 atoms): 5 to 201 s each on 4 vCPUs (AMD EPYC, Intel Xeon).", "def2-TZVPD single points in PySCF, in four functionals in SMD water, and in ωB97M-V also in C-PCM and a vacuum, 14 runs (2 to 12 atoms): 5 to 392 s each on 4 vCPUs (AMD EPYC).", "a search for forms with more bound waters by a learned potential (OrbMol-v2, with a cheap continuum), with single points by B3LYP-D4 in C-PCM water in PySCF (14 atoms): 48 s on 8 vCPUs (Intel Xeon).", "a search of outer waters by a learned potential (OrbMol-v2, with a cheap continuum), 5 runs (41 to 48 atoms): 453 to 1,168 s each on 32 vCPUs (AMD EPYC, Intel Xeon).", "relaxation with outer waters by B3LYP-D4 in C-PCM water, in PySCF, 10 runs (41 to 48 atoms): 604 to 1,951 s each on 16 vCPUs (AMD EPYC, Intel Xeon).", "a search of outer waters by a learned potential (OrbMol-v2, with a cheap continuum), with a closed-shell stand-in for the centre, 5 runs (41 to 48 atoms): 631 to 1,193 s each on 32 vCPUs (AMD EPYC, Intel Xeon).", "def2-TZVPD single points in PySCF, in three functionals in SMD water, 5 runs (41 to 48 atoms): 731 to 1,280 s each on 16 vCPUs (AMD EPYC).", "vibrations with outer waters by B3LYP-D4 in C-PCM water, in PySCF, 6 runs (45 to 48 atoms): 1,291 to 3,273 s each on 32 vCPUs (AMD EPYC, Intel Xeon).", "vibrations by B3LYP-D4 in C-PCM water, in PySCF (12 atoms): 117 s on 16 vCPUs (AMD EPYC).", "relaxation by B3LYP-D4 in C-PCM water, in PySCF (2 atoms): 17 s on 4 vCPUs (AMD EPYC)."]}